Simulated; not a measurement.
{"material": "ScNi2In", "structure_type": "space group Fm-3m", "space_group": "Fm-3m (225)", "method": "Plane-wave PAW DFT, on a perfect, fully ordered crystal. r²SCAN, PBEsol and RPBE each relaxed it at 0 K within its space group, and searched its primitive cell for a lower electronic or magnetic state. Each keeps its own lattice. The main method is r²SCAN, whose lattice and moments any further method takes, with no such search. Spin–orbit coupling is left out unless it's named. The linearised Boltzmann equation was solved with harmonic phonons and their couplings from density-functional perturbation theory. It leaves out thermal expansion, anharmonicity, defects, and scattering by other electrons or by spins. A mean resistivity is that of the mean conductivity. A mean free path is the Fermi surface's ρλ over the resistivity, unless it's weighted by the current.", "lab_check": "This method missed its lab check. At room temperature the main method differed from the measured phonon-limited resistivities of 10 compounds by a factor of 1.6 on average (7 too low). Studies of one compound can differ by 70%. It differed from 16 less certain values, most of which include defects' resistance, by a factor of 1.9 on average (15 too low).", "conventional_cell_by_method": {"r²SCAN": {"a_A": 6.2221}, "PBEsol": {"a_A": 6.1838}, "RPBE": {"a_A": 6.3487}}, "primitive_cell_in_r²SCAN": {"vectors_A": [[0.0, 3.1111, 3.1111], [3.1111, 0.0, 3.1111], [3.1111, 3.1111, 0.0]], "fractional_sites": [["Sc", 0.0, 0.0, 0.0], ["Ni", 0.25, 0.25, 0.25], ["Ni", 0.75, 0.75, 0.75], ["In", 0.5, 0.5, 0.5]]}, "by_method": {"r²SCAN": {"resistivity_uohm_cm": {"295 K": 14.7, "373 K": 18.8, "673 K": 34.3}, "at_295_K": {"mean_free_path_nm": 6.25, "current_weighted_mean_free_path_nm": 6.9}, "on_the_0_K_Fermi_surface": {"electron_phonon_coupling": 0.34, "transport_coupling": 0.382, "log_mean_phonon_meV": 13.1, "squared_plasma_energy_eV2": 28.8}}, "PBEsol": {"resistivity_uohm_cm": {"295 K": 13.9, "373 K": 17.8, "673 K": 32.6}, "at_295_K": {"mean_free_path_nm": 6.52, "current_weighted_mean_free_path_nm": 7.07}, "on_the_0_K_Fermi_surface": {"electron_phonon_coupling": 0.318, "transport_coupling": 0.352, "log_mean_phonon_meV": 13.3, "squared_plasma_energy_eV2": 28.3}}, "RPBE": {"resistivity_uohm_cm": {"295 K": 15.2, "373 K": 19.4, "673 K": 35.5}, "at_295_K": {"mean_free_path_nm": 6.25, "current_weighted_mean_free_path_nm": 6.78}, "on_the_0_K_Fermi_surface": {"electron_phonon_coupling": 0.326, "transport_coupling": 0.354, "log_mean_phonon_meV": 12.4, "squared_plasma_energy_eV2": 26.4}}, "r²SCAN with spin–orbit coupling": {"resistivity_uohm_cm": {"295 K": 14.9, "373 K": 19.0, "673 K": 34.7}, "at_295_K": {"mean_free_path_nm": 6.2, "current_weighted_mean_free_path_nm": 6.85}, "on_the_0_K_Fermi_surface": {"electron_phonon_coupling": 0.34, "transport_coupling": 0.382, "log_mean_phonon_meV": 13.0, "squared_plasma_energy_eV2": 28.6}}}, "mean_resistivity_at_295_K": {"range_across_methods_as_percent_of_their_mean": 8.6, "over_copper's_in_the_same_functional": {"r²SCAN": 8.88, "PBEsol": 8.58, "RPBE": 8.14, "r²SCAN with spin–orbit coupling": 8.96}}, "convergence_in_r²SCAN_at_295_K": {"meshes": {"electrons": [16, 16, 16], "phonons": [4, 4, 4], "scattering": [16, 16, 16]}, "compared_with": "only a scattering mesh of half the divisions", "largest_change_of_the_resistivity_along_an_axis_percent": 0.5}, "run_times": ["r²SCAN relaxation of the crystal, with a search for lower electronic states, in the DFT code (4 atoms): 46 s on 32 vCPUs (AMD EPYC 9755).", "PBEsol relaxation of the crystal, with a search for lower electronic states, in the DFT code (4 atoms): 26 s on 32 vCPUs (AMD EPYC 9755).", "RPBE relaxation of the crystal, with a search for lower electronic states, in the DFT code (4 atoms): 65 s on 32 vCPUs (Intel Xeon).", "r²SCAN phonons and phonon-limited resistivity, in the DFT code, 2 runs (4 atoms): 43 to 50 s each on one H100.", "PBEsol phonons and phonon-limited resistivity, in the DFT code, 2 runs (4 atoms): 41 to 43 s each on one H100.", "RPBE phonons and phonon-limited resistivity, in the DFT code, 2 runs (4 atoms): 43 to 58 s each on one H100.", "r²SCAN with spin–orbit coupling phonons and phonon-limited resistivity, in the DFT code, 2 runs (4 atoms): 99 to 118 s each on one H100."]}